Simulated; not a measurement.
{"material": "amorphous SiO₂/largely crystalline HfO₂ with an oxide layer of 50% Nb and 50% Tm", "family": "dipole layers between amorphous silica and largely crystalline hafnia", "design": {"dopant": "Tm", "codopant": "Nb", "share": 50}, "added_cations_1e14_per_cm2": {"Nb": 3.63, "Tm": 3.63}, "method": "Learned potentials made this structure. NEP89 quenched the two films, and PET-MAD relaxed them, and then, with every mass set to 25 u, melted the middle of the stack at 5000 K, held it at 3200 K for 4.5 ps, cooled it to 1400 K in 9 ps and then to 100 K, and relaxed it. r²SCAN in our DFT code at 500 eV (PAW, Γ point, dipole correction) then relaxed it for up to 12 steps, towards 0.12 eV/Å. Atoms tagged 0 stayed where the potentials put them, and those tagged 2 moved as one body. The undoped stacks' and crystalline oxides' values were calculated beforehand in our DFT code, with the same PAW files. A threshold shift is the vacuum step of a blank, which is the same stack with a layer of HfO₂, less this stack's. The learned potential is poor for open 4f shells, so it melted Lu in place of Tm, and only the DFT relaxation tells the two apart. There Tm is trivalent, with its 4f electrons held in the core, so their levels are left out of the gap.", "check_against_measurements": "This method missed its check: for six elements, differences between mean shifts were 0.32 V off, where 0.25 was allowed and predicting no change gives 0.44. That supports a large change's direction, and not its size. The other quantities are unchecked. No measured shift was compared for Nb. No measured shift was compared for Tm.", "limits": "There is no silicon channel, gate metal or fixed charge, and the layer was put at the interface by hand. The potentials have no explicit long-range electrostatics. PET-MAD's energies favour large dipoles more than r²SCAN's do, so it probably exaggerates differences between layers. The slab's free faces can set its gap. The melt's height is fixed by an assumed volume for each oxide, which the added thickness mostly repeats.", "note": "This is one small glass. Its step scatters from glass to glass by 0.6 to 1.2 V, depending on the layer, so only the mean of many is a prediction. A state's shares are as our DFT code divides it among the atoms, and another division would give other shares.", "caution": "Some of these results are doubtful; see the notes after them.", "zero_of_the_shifts": "The blank only adds HfO₂ to HfO₂, which should shift nothing, yet its vacuum step lies 0.26 ± 0.05 V from that of the stack with no layer, for an unknown cause. So the zero of these shifts is unsure by about that much, and those from the blank were mostly more negative than the measured ones. This layer's mean shift is negative from the blank and positive from the stack with no layer, so the calculation doesn't show which way it moves a threshold.", "threshold_shift_of_all_cells_V": {"mean": -0.153, "standard_error": 0.073, "cells": 128, "mean_from_the_stack_with_no_layer": 0.112}, "r2SCAN": {"vacuum_step_hafnia_less_silica_eV": -1.386, "slab_gap_eV": 3.886, "highest_filled_state_shares": {"O": 0.95, "Si": 0.02, "Hf": 0.0, "Tm": 0.02, "Nb": 0.0}, "lowest_empty_state_shares": {"O": 0.33, "Si": 0.0, "Hf": 0.07, "Tm": 0.0, "Nb": 0.59}, "threshold_shift_V": 0.638, "largest_force_left_eV_per_angstrom": 0.049, "dopants": {"Nb": {"effective_coordination_number": 4.73, "oxygen_bond_angstrom": 1.922, "share_of_its_oxygens_on_Si": 0.24, "share_of_its_oxygens_on_Hf": 0.67}, "Tm": {"effective_coordination_number": 4.79, "oxygen_bond_angstrom": 2.174, "share_of_its_oxygens_on_Si": 0.56, "share_of_its_oxygens_on_Hf": 0.39}}, "Si_O_Si_bridges": 41, "oxygens_on_one_Si": 13, "O_O_bonds": 0}, "structure_from_the_learned_potentials": {"cell_angstrom": [10.5, 10.5, 29.0], "elements": "O Si Si O Si Si O O O O O O O O Si Si O Si O O Si O Si O O O O O O O O O Si Si Si Si O Si O O O O O O O O O Si Si Si O O Si O Si Si Si O O Si O Si O O O O O O O O Si O O O O Hf O Hf Hf O O Hf O O Hf O O O O O O O O O Hf O O O O Hf Hf O Hf Hf Hf O O Hf O Hf O O Hf Hf Hf O Hf O Hf Hf O Hf O O O O O O O O O O O O Hf O O Hf O O Hf Hf O O O Tm O Nb O O O O O Tm Tm O Tm O O O Nb O O O O Nb O Nb", "tags": "001111010100100111101010100001111000001110011111100001000101111000001001212112212111211222221112121212211222212222211212111111122121111222211212111111111111111111111111", "positions_angstrom": [[3.792, 8.636, 7.426], [7.759, 6.128, 5.693], [8.878, 0.914, 8.591], [4.194, 6.536, 11.957], [10.3, 8.794, 8.551], [0.7, 8.774, 11.533], [2.529, 9.743, 5.497], [3.971, 5.468, 9.586], [0.84, 8.974, 7.3], [9.671, 7.333, 8.728], [9.82, 1.981, 7.828], [0.315, 0.647, 5.808], [0.497, 9.153, 9.944], [5.934, 2.507, 5.402], [5.158, 8.145, 8.167], [5.94, 9.481, 10.866], [8.122, 3.474, 11.511], [3.117, 1.591, 8.691], [4.79, 9.221, 11.998], [5.305, 6.587, 7.785], [2.883, 2.969, 10.636], [7.894, 6.068, 7.304], [4.654, 5.295, 11.036], [7.062, 10.428, 5.357], [6.494, 3.012, 9.449], [6.581, 5.103, 5.245], [7.075, 1.338, 7.555], [5.059, 8.904, 5.119], [7.426, 7.683, 5.284], [5.367, 8.424, 9.721], [9.684, 9.181, 18.2], [7.388, 9.366, 11.501], [7.381, 4.141, 10.302], [0.003, 4.905, 5.832], [1.467, 10.311, 6.582], [2.9, 5.617, 5.626], [6.392, 8.9, 7.424], [5.436, 4.038, 5.71], [2.282, 8.427, 11.702], [6.258, 5.206, 10.855], [8.649, 1.192, 10.086], [0.161, 3.307, 5.678], [8.515, 2.015, 5.506], [4.048, 3.803, 11.42], [1.056, 4.076, 14.537], [2.783, 3.192, 8.977], [3.108, 1.331, 10.338], [7.259, 1.106, 14.897], [6.019, 1.565, 8.932], [7.073, 1.446, 5.936], [10.377, 5.223, 7.431], [4.625, 1.343, 8.134], [3.629, 8.592, 5.79], [8.532, 4.926, 9.433], [6.535, 8.962, 5.786], [9.963, 1.967, 6.208], [4.356, 5.309, 8.05], [10.354, 7.392, 11.909], [9.2, 5.596, 5.111], [10.204, 6.841, 13.419], [1.55, 3.204, 11.5], [3.709, 8.064, 12.379], [9.122, 9.892, 8.158], [1.372, 5.433, 5.158], [4.016, 4.548, 5.039], [2.956, 5.472, 7.251], [5.168, 4.098, 7.325], [2.117, 0.875, 7.655], [8.56, 0.176, 15.108], [3.246, 7.139, 5.218], [9.157, 5.873, 8.284], [7.277, 1.562, 13.335], [4.27, 7.379, 23.961], [7.526, 2.573, 15.676], [0.772, 10.193, 23.916], [5.994, 0.019, 19.734], [4.246, 4.264, 20.232], [0.772, 3.573, 22.426], [4.272, 8.825, 22.439], [7.768, 3.731, 20.331], [6.024, 4.988, 21.945], [2.376, 4.973, 19.762], [7.8, 1.118, 20.271], [4.452, 3.392, 16.036], [4.271, 3.572, 22.428], [5.972, 0.446, 10.069], [9.942, 2.066, 13.299], [6.024, 10.238, 21.955], [0.771, 4.938, 23.901], [7.769, 10.192, 23.916], [7.774, 4.94, 23.901], [2.522, 4.987, 21.945], [7.244, 5.825, 16.632], [5.946, 9.151, 18.149], [2.629, 0.034, 19.932], [7.769, 2.135, 23.957], [2.454, 9.264, 18.443], [7.769, 7.379, 23.96], [4.326, 9.039, 20.31], [6.021, 6.235, 23.531], [7.664, 7.669, 18.501], [4.27, 2.133, 23.959], [0.772, 8.826, 22.442], [0.545, 2.577, 18.385], [6.256, 4.026, 16.17], [2.522, 2.458, 22.144], [9.522, 7.712, 22.15], [7.771, 8.826, 22.44], [9.52, 10.238, 21.96], [6.101, 5.014, 19.821], [6.021, 7.712, 22.148], [2.521, 10.239, 21.957], [9.521, 6.233, 23.531], [9.52, 0.991, 23.54], [2.521, 6.234, 23.531], [9.382, 3.794, 18.316], [9.515, 5.231, 19.784], [0.771, 2.135, 23.956], [9.546, 10.39, 19.81], [6.021, 0.987, 23.538], [2.723, 6.658, 18.703], [0.817, 7.803, 18.668], [0.666, 9.052, 20.329], [6.814, 4.863, 14.375], [7.769, 8.206, 16.446], [0.079, 9.962, 12.393], [2.078, 3.971, 18.029], [9.52, 2.46, 22.146], [4.275, 10.191, 23.913], [6.505, 1.265, 18.164], [4.272, 4.938, 23.902], [2.832, 5.555, 15.861], [7.769, 6.255, 20.02], [0.906, 1.072, 19.713], [4.167, 8.033, 18.492], [9.522, 4.987, 21.944], [6.02, 2.459, 22.145], [7.77, 3.574, 22.427], [2.522, 7.713, 22.149], [4.268, 1.062, 19.751], [2.492, 3.431, 15.966], [2.521, 0.989, 23.539], [0.742, 6.282, 20.072], [0.771, 7.379, 23.96], [1.192, 6.77, 14.026], [9.634, 9.219, 16.024], [5.665, 6.654, 18.755], [2.461, 7.236, 15.399], [2.525, 1.994, 14.277], [3.97, 8.083, 16.5], [6.497, 3.854, 18.212], [9.184, 5.576, 13.633], [3.561, 8.086, 13.998], [8.299, 3.51, 13.499], [8.695, 0.429, 12.09], [1.297, 1.979, 16.701], [5.767, 8.973, 15.768], [9.333, 7.797, 14.449], [1.059, 7.978, 16.512], [5.89, 0.424, 15.331], [1.168, 2.717, 13.332], [9.533, 6.708, 18.306], [0.732, 3.751, 20.26], [6.405, 7.568, 14.268], [7.803, 9.045, 20.105], [7.718, 6.566, 14.924], [9.33, 1.299, 18.253], [7.81, 2.384, 18.788]]}, "structure_after_r2SCAN": {"cell_angstrom": [10.5, 10.5, 29.0], "elements": "O Si Si O Si Si O O O O O O O O Si Si O Si O O Si O Si O O O O O O O O O Si Si Si Si O Si O O O O O O O O O Si Si Si O O Si O Si Si Si O O Si O Si O O O O O O O O Si O O O O Hf O Hf Hf O O Hf O O Hf O O O O O O O O O Hf O O O O Hf Hf O Hf Hf Hf O O Hf O Hf O O Hf Hf Hf O Hf O Hf Hf O Hf O O O O O O O O O O O O Hf O O Hf O O Hf Hf O O O Tm O Nb O O O O O Tm Tm O Tm O O O Nb O O O O Nb O Nb", "tags": "001111010100100111101010100001111000001110011111100001000101111000001001212112212111211222221112121212211222212222211212111111122121111222211212111111111111111111111111", "positions_angstrom": [[3.792, 8.636, 7.426], [7.759, 6.128, 5.693], [8.882, 0.908, 8.593], [4.179, 6.488, 11.952], [10.286, 8.796, 8.536], [0.664, 8.727, 11.509], [2.529, 9.743, 5.497], [3.974, 5.428, 9.584], [0.84, 8.974, 7.3], [9.659, 7.338, 8.719], [9.82, 1.981, 7.828], [0.315, 0.647, 5.808], [0.46, 9.163, 9.937], [5.934, 2.507, 5.402], [5.158, 8.145, 8.167], [5.875, 9.444, 10.878], [8.148, 3.463, 11.514], [3.121, 1.565, 8.701], [4.701, 9.186, 11.991], [5.305, 6.587, 7.785], [2.878, 2.891, 10.661], [7.894, 6.068, 7.304], [4.643, 5.249, 11.034], [7.062, 10.428, 5.357], [6.513, 2.981, 9.462], [6.581, 5.103, 5.245], [7.075, 1.338, 7.555], [5.059, 8.904, 5.119], [7.426, 7.683, 5.284], [5.33, 8.402, 9.723], [9.679, 8.863, 18.14], [7.314, 9.278, 11.517], [7.392, 4.124, 10.308], [0.003, 4.905, 5.832], [1.467, 10.311, 6.582], [2.9, 5.617, 5.626], [6.392, 8.9, 7.424], [5.436, 4.038, 5.71], [2.23, 8.317, 11.641], [6.249, 5.166, 10.86], [8.648, 1.122, 10.098], [0.161, 3.307, 5.678], [8.515, 2.015, 5.506], [4.025, 3.764, 11.43], [0.954, 3.831, 14.455], [2.753, 3.15, 9.011], [3.143, 1.267, 10.339], [7.042, 0.975, 14.794], [6.02, 1.54, 8.942], [7.073, 1.446, 5.936], [10.377, 5.223, 7.431], [4.625, 1.343, 8.134], [3.629, 8.592, 5.79], [8.528, 4.923, 9.431], [6.535, 8.962, 5.786], [9.963, 1.967, 6.208], [4.356, 5.309, 8.05], [10.241, 7.39, 11.868], [9.2, 5.596, 5.111], [10.098, 6.786, 13.364], [1.534, 3.043, 11.524], [3.646, 7.999, 12.366], [9.119, 9.896, 8.126], [1.372, 5.433, 5.158], [4.016, 4.548, 5.039], [2.956, 5.472, 7.251], [5.168, 4.098, 7.325], [2.117, 0.875, 7.655], [8.288, -0.047, 14.973], [3.246, 7.139, 5.218], [9.157, 5.873, 8.284], [7.14, 1.514, 13.264], [4.094, 6.924, 23.907], [7.355, 2.385, 15.663], [0.596, 9.738, 23.862], [5.845, -0.412, 19.695], [4.063, 3.812, 20.187], [0.596, 3.118, 22.372], [4.096, 8.37, 22.385], [7.575, 3.272, 20.275], [5.848, 4.533, 21.89], [2.204, 4.57, 19.717], [7.636, 0.698, 20.199], [4.316, 3.246, 15.993], [4.095, 3.117, 22.374], [5.955, 0.41, 10.073], [9.822, 1.892, 13.329], [5.848, 9.783, 21.9], [0.595, 4.484, 23.847], [7.593, 9.737, 23.861], [7.598, 4.485, 23.847], [2.346, 4.532, 21.891], [7.012, 5.734, 16.684], [5.788, 8.74, 18.086], [2.464, -0.384, 19.89], [7.593, 1.68, 23.903], [2.304, 8.869, 18.392], [7.593, 6.924, 23.905], [4.162, 8.607, 20.261], [5.845, 5.78, 23.477], [7.416, 7.185, 18.388], [4.093, 1.678, 23.905], [0.596, 8.372, 22.387], [0.361, 2.191, 18.308], [6.112, 3.877, 16.145], [2.346, 2.003, 22.09], [9.346, 7.257, 22.095], [7.595, 8.371, 22.386], [9.344, 9.784, 21.905], [5.911, 4.573, 19.785], [5.845, 7.257, 22.094], [2.345, 9.784, 21.902], [9.345, 5.778, 23.477], [9.344, 0.536, 23.486], [2.345, 5.779, 23.477], [9.207, 3.411, 18.25], [9.346, 4.834, 19.728], [0.595, 1.68, 23.901], [9.388, 9.977, 19.754], [5.845, 0.532, 23.484], [2.562, 6.256, 18.664], [0.653, 7.415, 18.602], [0.518, 8.629, 20.292], [6.772, 4.762, 14.425], [7.72, 8.032, 16.417], [0.11, 9.932, 12.398], [1.917, 3.59, 17.983], [9.344, 2.005, 22.091], [4.099, 9.736, 23.859], [6.298, 0.864, 18.112], [4.096, 4.483, 23.847], [2.628, 5.312, 15.793], [7.582, 5.806, 19.945], [0.747, 0.662, 19.611], [3.99, 7.626, 18.43], [9.346, 4.532, 21.889], [5.844, 2.004, 22.09], [7.594, 3.119, 22.372], [2.346, 7.258, 22.095], [4.114, 0.628, 19.728], [2.344, 3.185, 15.922], [2.345, 0.534, 23.484], [0.568, 5.871, 20.006], [0.595, 6.924, 23.906], [1.094, 6.609, 13.914], [9.537, 9.167, 16.012], [5.441, 6.229, 18.778], [2.339, 7.014, 15.331], [2.445, 1.752, 14.288], [3.889, 7.752, 16.441], [6.371, 3.498, 18.137], [9.067, 5.534, 13.604], [3.444, 7.986, 13.976], [8.253, 3.42, 13.519], [8.637, 0.322, 12.128], [1.046, 1.709, 16.57], [5.644, 8.842, 15.759], [9.269, 7.749, 14.418], [0.942, 7.706, 16.431], [5.664, 0.296, 15.208], [1.092, 2.439, 13.299], [9.35, 6.348, 18.268], [0.56, 3.338, 20.203], [6.354, 7.462, 14.224], [7.65, 8.614, 20.021], [7.645, 6.496, 14.937], [9.145, 0.893, 18.158], [7.624, 1.977, 18.7]]}, "notes_on_the_results": {"known_limit": "Where our DFT code holds a lanthanide's 4f shell in the core, it uses pslibrary's PAW files with an added f projector. That projector was set by agreement with VASP, so a repeat in VASP isn't wholly independent. "}, "run_times": ["melt and quench of 2 cells with the learned potential PET-MAD, 64 runs (168 atoms): 2,195 to 6,364 s each on 4 vCPUs (AMD EPYC, Intel Xeon).", "r²SCAN relaxation in our DFT code, 128 runs (168 atoms): 156 to 834 s each on 16 vCPUs (AMD EPYC, Intel Xeon).", "HSE06 single point in our DFT code, 4 runs (168 atoms): 662 to 961 s each on 16 vCPUs (AMD EPYC)."]}